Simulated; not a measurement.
{"formula": "Sr2AuIn3", "space_group": "Fmmm", "property": "plasma frequency and Fermi velocity", "method": {"name": "r²SCAN", "program": "The DFT code and BoltzTraP2 26.3.1", "known_error": "In our tests on 28 metals, its plasma frequencies missed the measured ones by 13% in the median and were mostly too high, most of all in the magnets Fe and FeSn, at 1.7 and 2.6 times the measured."}, "notes": ["BoltzTraP2 interpolated the bands from 5503 irreducible k-points. The sums over the Fermi surface are at 300 K, without spin–orbit coupling. The plasma frequency is Drude's, unscreened. All electrons are taken to have one mean free path λ, which isn't calculated. Correlations that make electrons heavier are left out."], "caution": "The crystal's structure or ground state is in some doubt; see the notes after the results.", "structure": {"cell": {"a": 8.025, "b": 9.947, "c": 17.209}, "sites": [["Sr", "8f", 0.25, 0.25, 0.25], ["Sr", "8g", 0.2439, 0, 0], ["Au", "8i", 0, 0, 0.1673], ["In", "8i", 0, 0, 0.3295], ["In", "16m", 0, 0.2449, 0.0856]], "relaxed_in": "r²SCAN", "starting_structure": "a calculated one from the Alexandria database"}, "values": {"plasma_frequency_eV": 4.18, "rms_fermi_velocity_1e5_m_per_s": 6.92, "resistivity_times_mean_free_path_1e-16_ohm_m2": 20.8, "lowest_plasma_frequency_eV": 3.41, "highest_plasma_frequency_eV": 5.37, "resistivity_times_mean_free_path_along_best_axis_1e-16_ohm_m2": 12.7, "resistivity_times_mean_free_path_along_worst_axis_1e-16_ohm_m2": 31.2}, "ground_state": {"method": "r²SCAN", "program": "dft", "energy_above_hull_meV_per_atom": 52, "magnetic_order": "none"}, "notes_on_the_results": {"notes": ["The plasma frequency is 5.37 eV along a, 3.44 along c and 3.41 along b, with a root mean square of 4.18. On their own k-mesh, these sums have 0.40 states per eV and atom at the Fermi level.", "The resistivity times λ is 12.7 × 10⁻¹⁶ Ω m² along a, 29.9 along c and 31.2 along b, with a harmonic mean of 20.8.", "The remaining notes are on the crystal's structure and ground state.", "Another structure of this formula, one from Alexandria in space group Cm, lies 32 meV per atom below the crystal."]}, "run_times": {"this_property": ["r²SCAN single point with band energies, 15 runs (12 atoms, 147 k-points): from 16 s (bands at 51 k-points) to 2.2 min (bands at 1,376 k-points) on 16 vCPUs, summing to 15 min.", "BoltzTraP2, band interpolation and Boltzmann transport, 5 runs (12 atoms, 8 bands): from 3 s (51 irreducible k-points) to 26 s (2,032 irreducible k-points) on 4 vCPUs (AMD EPYC), summing to 49 s.", "BoltzTraP2, band interpolation and Boltzmann transport (12 atoms, 8 bands, 5,503 irreducible k-points): 88 s on 32 vCPUs (Intel Xeon).", "Together these used 4.7 vCPU-hours."]}}